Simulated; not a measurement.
{"formula": "ErCuS2", "space_group": "Pnma", "property": "effective masses", "method": {"name": "r²SCAN without spin–orbit coupling or phonons, as the bare bands' conductivity masses, averaged over each edge's carriers at 300 K", "program": "Our DFT code and BoltzTraP2 26.3.1", "known_error": "We have no test with 4f electrons in the core, and in our tests against HSE06 with spin–orbit coupling, r²SCAN's mean masses were 8% off for the electrons of 12 semiconductors and 13% off for the holes of nine, which were mostly too light."}, "notes": ["A carrier's mass is the harmonic mean over directions.", "The distance to the next band is the least at one k-point, among the states within 0.1 eV of the edge.", "Real 4f levels, which are left out, can lie within the gap, and then take the place of a band edge.", "Coordinates of k are in the reciprocal axes of the conventional cell.", "The remaining notes are on the crystal's structure and ground state.", "Er is calculated as trivalent, with its 4f electrons held in the core, so their moment and levels are left out. Its PAW file is pslibrary's, regenerated with an added f projector that was set by agreement with VASP.", "r²SCAN puts Cu's and Ag's filled d levels too high, so such a compound's gap is typically 0.6 to 1.1 eV too narrow, and can close."], "values": {"electron_mass_mₑ": 0.78, "electron_masses_by_direction_mₑ": {"along b": 0.32, "along c": 2.6, "along a": 3.1}, "electron_density_of_states_mass_mₑ": 2.0, "effective_density_of_conduction_states_at_300_K_per_cm3": 6.8e+19, "conduction_bottom_at": "near k = (0, 0, 0.3)", "distance_to_the_next_conduction_band_eV": 0.0, "hole_mass_mₑ": 1.1, "hole_masses_by_direction_mₑ": {"along b": 0.71, "along c": 1.4, "along a": 2.1}, "hole_density_of_states_mass_mₑ": 1.1, "effective_density_of_valence_states_at_300_K_per_cm3": 3e+19, "valence_top_at": "Γ", "distance_to_the_next_valence_band_eV": 0.02}, "structure": {"cell": {"a": 13.279, "b": 3.911, "c": 6.214}, "sites": [["Er", "4c", 0.1341, 0.25, 0.0003], ["Cu", "4c", 0.4556, 0.25, 0.1216], ["S", "4c", 0.2956, 0.25, 0.2594], ["S", "4c", 0.4604, 0.25, 0.744]], "relaxed_in": "r²SCAN", "starting_structure": "a calculated one from the Materials Project"}, "ground_state": {"method": "r²SCAN", "program": "our DFT code", "energy_above_hull_meV_per_atom": 0, "magnetic_order_without_4f_moments": "none"}, "notes_on_the_results": {"notes": ["The remaining notes are on the crystal's structure and ground state.", "The crystal's relaxation began in space group P2_12_12_1 with 16 atoms in the primitive cell, and ended within 0.03 Å of the higher symmetry of space group Pnma."]}, "run_times": {"this_property": ["Our DFT code, r²SCAN single point with band energies, 6 runs (16 atoms, 30 k-points): from 8 s (bands at 42 k-points) to 37 s (bands at 320 k-points) on 16 vCPUs (AMD EPYC), summing to 2.4 min.", "Our DFT code, r²SCAN single point with band energies (16 atoms, 30 k-points, bands at 1 k-point): 24 s on 4 vCPUs (AMD EPYC).", "BoltzTraP2, band interpolation and Boltzmann transport (16 atoms, 9 bands, 722 irreducible k-points): 18 s on 4 vCPUs (AMD EPYC).", "Together these used 41 vCPU-minutes."]}}